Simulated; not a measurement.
{"formula": "RbAgCO3", "space_group": "Ibca", "property": "spin–orbit splittings at the band edges", "method": {"name": "r²SCAN with spin–orbit coupling", "program": "dft", "known_error": "In our tests on 11 semiconductors with no atom heavier than tellurium, r²SCAN's split-off energies were typically 5% under the measured ones (in Carrier and Wei, arXiv:cond-mat/0403409), while its gaps are usually too narrow, and its spin splittings have had only one test against measurement (Sakano et al., arXiv:1205.3005)."}, "notes": ["The bands, and so the gap, were made self-consistent with spin–orbit coupling, with no atom moved.", "The crystal has an inversion, which with time reversal keeps every level twofold, so no band's spins are split.", "Coordinates of k are in the reciprocal axes of the conventional cell.", "The remaining notes are on the crystal's structure and ground state.", "r²SCAN puts Cu's and Ag's filled d levels too high, so such a compound's gap is typically 0.8 to 1.5 eV too narrow, and can close."], "values": {"r²SCAN_gap_without_the_coupling_eV": 2.75, "r²SCAN_gap_with_the_coupling_eV": 2.74, "valence_top_at": "near k = (0, 0.11, 0)", "conduction_bottom_at": "Γ", "valence_spin_splitting_meV": 0, "valence_spin_splitting_coefficient_α_eV_Å": 0, "conduction_spin_splitting_meV": 0, "conduction_spin_splitting_coefficient_α_eV_Å": 0}, "structure": {"cell": {"a": 5.914, "b": 6.042, "c": 21.037}, "sites": [["Rb", "8e", 0, 0.25, 0.1797], ["Ag", "8d", 0.25, 0.1395, 0], ["C", "8e", 0, 0.25, 0.3766], ["O", "8e", 0, 0.25, 0.316], ["O", "16f", 0.1368, 0.1178, 0.9061]], "relaxed_in": "r²SCAN", "starting_structure": "a guess, made by putting other elements into another crystal's structure, and relaxing or resizing it with learned potentials"}, "ground_state": {"method": "r²SCAN", "program": "dft", "energy_above_hull_meV_per_atom": 0, "magnetic_order": "none"}, "notes_on_the_results": {"notes": ["Without the coupling, neither edge is a threefold level that lies clear of the other bands, so no split-off energy is given."]}, "run_times": {"this_property": ["r²SCAN+SOC single point with band energies (24 atoms, 32 k-points, with a search for the band edges over many further k-points): 30 s on 16 vCPUs (Intel Xeon)."]}}